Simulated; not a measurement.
{"formula": "Ba3Mn2NbO9", "space_group": "C2/m", "property": "electric field gradients and quadrupole couplings", "method": {"name": "r²SCAN+U (U = 1.7 eV on Mn)", "program": "dft", "known_error": "In our tests on 74 crystals, none a known magnet or with a U, 83 quadrupole couplings lay typically 10% from the measured ones, but small ones can be far off, and in four salts with nearly degenerate d orbitals Fe's Mössbauer splittings were mostly 1.6 to 3 times too large."}, "notes": ["The gradients are for atoms at rest. Vzz is the tensor's principal value of largest size. A coupling is the size of eQVzz/h, for the isotope's tabulated quadrupole moment Q (Stone, IAEA, INDC(NDS)-0833, 2021). A site's number counts its element's sites in the structure's order.", "The gradients are those of the magnetic state, whose order, uneven filling of the orbitals or slight distortion can give a site a gradient or an asymmetry that the structure's symmetry forbids. Where it makes a site's atoms differ, the largest is given. An NQR line leaves out the hyperfine field of that order, which would split it.", "The remaining notes are on the crystal's structure and ground state.", "In our tests on oxides, the gap in r²SCAN with a U missed measured ones by 0.5 eV on average, and was about as often too wide as too narrow.", "r²SCAN+U can choose the wrong magnetic order, or give one to a crystal that really has none."], "caution": "The crystal's structure or ground state is in some doubt; see the notes after the results.", "values": {"sites": {"Ba1": {"Vzz_1e21_V_per_m2": 2.38, "asymmetry": 0.55, "isotope": "137Ba", "quadrupole_coupling_size_MHz": 13.6, "highest_NQR_line_MHz": 7.12}, "Ba2": {"Vzz_1e21_V_per_m2": -1.19, "asymmetry": 0.7, "isotope": "137Ba", "quadrupole_coupling_size_MHz": 6.78, "highest_NQR_line_MHz": 3.65}, "Mn": {"Vzz_1e21_V_per_m2": -1.83, "asymmetry": 0.03, "isotope": "55Mn", "quadrupole_coupling_size_MHz": 14.6, "highest_NQR_line_MHz": 4.37}, "Nb": {"Vzz_1e21_V_per_m2": -8.27, "asymmetry": 0.05, "Vzz_axis": "towards a neighbouring O", "isotope": "93Nb", "quadrupole_coupling_size_MHz": 64.0, "highest_NQR_line_MHz": 10.7}, "O1": {"Vzz_1e21_V_per_m2": 15.9, "asymmetry": 0.0, "isotope": "17O", "quadrupole_coupling_size_MHz": 9.86, "highest_NQR_line_MHz": 2.96}, "O2": {"Vzz_1e21_V_per_m2": 11.4, "asymmetry": 0.17, "isotope": "17O", "quadrupole_coupling_size_MHz": 7.05, "highest_NQR_line_MHz": 2.1}, "O3": {"Vzz_1e21_V_per_m2": 2.62, "asymmetry": 0.01, "isotope": "17O", "quadrupole_coupling_size_MHz": 1.62, "highest_NQR_line_MHz": 0.487}, "O4": {"Vzz_1e21_V_per_m2": 6.58, "asymmetry": 0.01, "isotope": "17O", "quadrupole_coupling_size_MHz": 4.07, "highest_NQR_line_MHz": 1.22}}}, "structure": {"cell": {"a": 9.976, "b": 5.574, "c": 6.956, "beta": 92.64}, "sites": [["Ba", "2a", 0, 0, 0], ["Ba", "4i", 0.3325, 0, 0.6735], ["Mn", "4i", 0.3348, 0, 0.1582], ["Nb", "2c", 0, 0, 0.5], ["O", "2b", 0, 0.5, 0], ["O", "4e", 0.25, 0.25, 0], ["O", "4i", 0.1588, 0, 0.3417], ["O", "8j", 0.0852, 0.2549, 0.6701]], "relaxed_in": "r²SCAN+U (U = 1.7 eV on Mn)", "starting_structure": "a calculated one from the Alexandria database"}, "ground_state": {"method": "r²SCAN+U", "program": "dft", "energy_above_hull_meV_per_atom": 34, "magnetic_order": "antiferromagnetic"}, "notes_on_the_results": {"notes": ["By Löwdin's projections, Nb's d orbitals hold 3.12 electrons, and dxy + dx²−y² − (dxz + dyz)/2 − dz² is −0.05, with z along the axis of Vzz. These counts move charge from anions to cations, so they compare only between sites with like neighbours, and to about 0.03 electron. A positive imbalance makes Vzz more positive, but uneven p orbitals, which aren't counted, often outweigh it.", "The remaining notes are on the crystal's structure and ground state.", "The crystal's relaxation began in space group P-3m1 with 15 atoms in the primitive cell, and didn't keep that symmetry.", "Against the structure on which the magnetic orders were first compared, the lowest one's relaxation strains the crystal by up to 3.3% and shifts atoms by up to 0.09 Å."]}, "run_times": {"this_property": ["r²SCAN+U single point with electric field gradients (30 atoms, 144 k-points, spin-polarised): 74 s on 16 vCPUs (AMD EPYC).", "r²SCAN+U single point (30 atoms, 144 k-points, spin-polarised): 87 s on 16 vCPUs (AMD EPYC).", "Together these used 43 vCPU-minutes."]}}